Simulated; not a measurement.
{"formula": "Pb2VO2(SeO3)2Cl", "space_group": "P2_1", "property": "relaxed structure and ground state", "method": {"name": "B3LYP", "program": "dft", "in_general": "The crystal is relaxed with density functional theory in a plane-wave PAW code, using B3LYP, a hybrid functional that was fitted to molecules, with a fifth of exact exchange, with spin. DFT starts from a learned potential's guess (PET-MAD or PET-OMat) where that lies near the starting structure, and from the starting structure too where the guess goes far. A few collinear magnetic orders are tried wherever a moment survives, and the relaxation keeps the starting symmetry unless such an order lowers it. All this is at 0 K, for perfectly ordered crystals, without zero-point energy, spin–orbit coupling, a Hubbard U or long-range dispersion forces. Here r²SCAN relaxes each crystal first and searches its magnetic orders. B3LYP then relaxes it again on a coarser k-mesh, and its energy is corrected to the usual mesh by the change that r²SCAN shows between the two. In HSE06, where we tested it, that leaves an error of about 2 meV per atom in an insulator, and up to 20 in a metal. Where both functionals give a crystal no moments and a gap of over 0.15 eV, and r²SCAN shows that the coarser mesh displaces its structure, that is corrected in the same way.", "caveats": ["Spin–orbit coupling, which is left out, may narrow this gap. In our tests on 186 insulators with lead, pooled over methods from PBE and r²SCAN to hybrids and G₀W₀, it took 0.3 eV off the gap in the median, and up to 1.4."]}, "structure": {"cell": {"a": 8.687, "b": 5.378, "c": 11.223, "beta": 113.3}, "sites": [["Pb", "2a", 0.1818, 0, 0.1835], ["Pb", "2a", 0.3012, 0.4515, 0.4869], ["V", "2a", 0.3523, 0.4566, 0.9436], ["Se", "2a", 0.1273, 0.941, 0.8144], ["Se", "2a", 0.4928, 0.4375, 0.275], ["Cl", "2a", 0.1337, 0.927, 0.4385], ["O", "2a", 0.082, 0.392, 0.2475], ["O", "2a", 0.1414, 0.2031, 0.9029], ["O", "2a", 0.1849, 0.7112, 0.9357], ["O", "2a", 0.3365, 0.3649, 0.1306], ["O", "2a", 0.3282, 0.4845, 0.7954], ["O", "2a", 0.4197, 0.6845, 0.3325], ["O", "2a", 0.4455, 0.212, 0.3656], ["O", "2a", 0.4798, 0.1399, 0.9738]], "relaxed_in": "B3LYP", "starting_structure": "a measured one from the Crystallography Open Database", "before_relaxation": {"space_group": "P2_1", "cell": {"a": 8.333, "b": 5.317, "c": 10.71, "beta": 111.7}, "sites": [["Pb", "2a", 0.1767, 0, 0.1829], ["Pb", "2a", 0.2927, 0.458, 0.5025], ["V", "2a", 0.3467, 0.4774, 0.9432], ["Se", "2a", 0.125, 0.9668, 0.808], ["Se", "2a", 0.4919, 0.4532, 0.2748], ["Cl", "2a", 0.1195, 0.9442, 0.4466], ["O", "2a", 0.0885, 0.4186, 0.2591], ["O", "2a", 0.1312, 0.2324, 0.8981], ["O", "2a", 0.174, 0.7419, 0.9349], ["O", "2a", 0.3269, 0.3834, 0.1282], ["O", "2a", 0.3293, 0.5123, 0.7878], ["O", "2a", 0.424, 0.7131, 0.3324], ["O", "2a", 0.4433, 0.233, 0.3738], ["O", "2a", 0.4784, 0.1561, 0.9692]]}}, "values": {"volume_Å3_per_atom": 17.2, "density_g_per_cm3": 5.43, "band_gap_eV": 3.16, "least_direct_gap_eV": 3.31, "magnetic_order": "none"}, "measured": ["Measured at an unlisted temperature: a = 8.333 Å, b = 5.317 Å, c = 10.710 Å and β = 111.70° (Cao et al., Inorganic Chemistry, 2014; COD 4340646). The relaxed volume is 9.2% larger. In the measured cell, the relaxed fractional coordinates put every atom within 0.22 Å of its measured place."], "notes_on_the_results": {"notes": ["Relaxed Pb₂VO₂(SeO₃)₂Cl: space group P2_1, 28 atoms in the primitive cell, 17.20 Å³ per atom, 5.43 g/cm³", "Neighbours: Pb1 has 4 O at 2.49 to 2.68 Å and 1 Cl at 3.08 Å [2 more O at 3.04 to 3.14 Å]. Pb2 has 5 O at 2.54 to 2.86 Å and 2 Cl at 2.89 and 3.12 Å [1 more O at 3.38 Å]. V has 6 O (2 at 1.60 to 1.70 and 4 at 1.97 to 2.21 Å, the nearest two 104° apart) [VO₆ octahedron, uneven bonds, angles 72 to 104°]. Se1 and Se2 have 3 O at 1.69 to 1.76 Å [SeO₃ trigonal pyramid]. Cl has 3 Pb (1 at 2.89, 1 at 3.08 and 1 at 3.12 Å). O1 has 1 Se at 1.69 Å and 2 Pb at 2.49 and 2.63 Å. O2 and O3 have 1 Se at 1.70 to 1.76 Å and 1 V at 1.97 to 2.18 Å (Se–O–V 120°). O4 has 1 Se at 1.70 Å, 1 V at 2.21 Å (Se–O–V 122°) and 1 Pb at 2.58 Å. O5 has 1 V at 1.60 Å. O6 and O7 have 1 Se at 1.71 to 1.73 Å and 3 Pb at 2.54 to 2.86 Å. O8 has 2 V at 1.70 and 1.99 Å (153° apart). The shortest Pb–Se distance is 3.40 Å, V–V 3.58 Å and Pb–Pb 3.97 Å.", "DFT ends in this structure both from the starting structure and from a learned potential's guess. Those two relaxations were in r²SCAN, from whose result B3LYP went on.", "Formation energy: −1.414 eV per atom, from fcc Pb (space group Fm-3m), bcc V (space group Im-3m), trigonal Se (space group P3_121), Cl₂ molecules and O₂ molecules.", "Magnetism: no moments.", "r²SCAN had relaxed the crystal to 15.87 Å³ per atom.", "Band gap (B3LYP): 3.16 eV, indirect, from a point near k = (0.02, 0.41, −0.13) to Γ. The least direct gap is 3.31 eV, at the zone-boundary point k = (0, 0, 0.5). Spin–orbit coupling, which is left out, may narrow this gap. In our tests on 186 insulators with lead, pooled over methods from PBE and r²SCAN to hybrids and G₀W₀, it took 0.3 eV off the gap in the median, and up to 1.4. On this structure r²SCAN's gap is 1.93 eV, and its least direct gap is 2.02 eV. Here k is in the reciprocal axes of the conventional cell."]}, "run_times": {"this_calculation": ["The learned potential PET-OMat, first guess at the structure, which DFT may not use (28 atoms): 10 s on 4 vCPUs (Intel Xeon).", "r²SCAN single point, 4 runs (28 atoms): from 10 s (24 k-points, spin-polarised) to 29 s (96 k-points) on 16 vCPUs (AMD EPYC), summing to 69 s.", "r²SCAN single point (28 atoms, 12 k-points): 15 s on 4 vCPUs (Intel Xeon).", "r²SCAN relaxation, 2 runs (28 atoms): 11 s (12 k-points, 7 steps) and 25 s (24 k-points, 12 steps) on 16 vCPUs (AMD EPYC).", "B3LYP relaxation (28 atoms, 12 k-points, 9 steps): 93 s on 16 vCPUs (AMD EPYC).", "r²SCAN single point with band energies, 3 runs (28 atoms, 24 k-points): from 13 s (bands at 15 k-points) to 44 s (bands at 58 k-points) on 16 vCPUs, summing to 78 s.", "B3LYP single point with band energies (28 atoms, 30 k-points, bands at 2 k-points): 2.0 min on 32 vCPUs (Intel Xeon).", "Together these used 2.3 vCPU-hours."]}}